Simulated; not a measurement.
{"formula": "WNi2Ir", "space_group": "Pmmn", "property": "optical response and colour of a metal", "method": {"name": "r²SCAN", "program": "dft", "known_error": "In our tests on 21 metals, its reflectance near 633 nm missed the measured one by 4 percentage points in the median, but by 19 to 28 in copper, TiN and AuAl₂, and in an earlier test by 38 in VN."}, "notes": ["The spectrum is that of independent particles, without local fields or spin–orbit coupling. The free electrons' damping isn't calculated, but taken as 0.1 eV. The transitions between bands are smeared by 0.1 eV, and their lifetimes, which would smooth peaks and dips, are left out.", "A reflectance is a flat surface's at normal incidence, and the colour is that of its mirror reflection in daylight. They and ε are means over polarisations. The film is free-standing and has that mean ε, and the sunlight is AM1.5G. The sphere is far smaller than the wavelength, and a value for a range is a mean over photon energy. The dip is the lowest clear local minimum from 390 to 750 nm, and its place is only rough.", "The lowest plasmon is taken as the first energy at which ε₁ rises through zero with an ε₂ under 2, or under 5 if that zero is sharp. The strongest peak of energy loss can lie far higher. Over 8 eV ε₁ often grazes zero, so the plasmon can be many eV wide, and another zero could have counted. Its energy hasn't been tested against measurement."], "structure": {"origin_choice": 2, "cell": {"a": 4.269, "b": 5.22, "c": 4.545}, "sites": [["W", "2a", 0.25, 0.25, 0.1621], ["Ni", "4e", 0.25, 0.501, 0.6522], ["Ir", "2b", 0.25, 0.75, 0.1662]], "relaxed_in": "r²SCAN", "starting_structure": "a calculated one, made by putting other elements into a structure from the Materials Project or the Crystallography Open Database and relaxing it with the learned potential PET-OMat"}, "values": {"unscreened_plasma_energy_of_free_electrons_eV": 3.79, "least_unscreened_plasma_energy_over_polarisations_eV": 2.84, "polarisation_of_plasmon_and_onset": "along b", "lowest_plasmon_eV": 15.6, "interband_onset_eV": null, "reflectance_percent": {"450 nm": 63, "550 nm": 62, "633 nm": 61, "650 nm": 61}, "permittivity_at_633_nm": {"ε1": 12, "ε2": 41}, "dip_in_reflectance": {"wavelength_nm": 700, "reflectance_percent": 59}, "interband_ε2": {"0.5 eV": 69, "0.75 eV": 50, "1 eV": 42, "1.25 eV": 37, "1.5 eV": 39, "2 eV": 41, "3 eV": 28, "5 eV": 9.4}, "colour_CIELAB": {"L*": 83, "a*": -1, "b*": -1, "C*": 1}, "sunlight_absorbed_by_an_opaque_piece_percent": 37, "daylight_through_a_10_nm_film_percent": 10, "width_of_hyperbolic_range_eV": 0.0, "absorption_of_a_small_sphere_in_water_um2_per_um3": {"400 to 700 nm": 7.3, "700 to 1350 nm": 3.2}, "mean_interband_ε2_from_800_to_2500_nm": 45}, "ground_state": {"method": "r²SCAN", "program": "dft", "energy_above_hull_meV_per_atom": 66, "magnetic_order": "none"}, "notes_on_the_results": {"notes": ["The free electrons' plasma energy is 3.79 eV (3.7 along a, 4.6 along b and 2.8 along c). The plasmon is given for light polarised along b, where the crystal conducts best. That polarisation's ε₁ first rises through zero at 1.17 eV, but with an ε₂ of 29 that is too damped to count as a plasmon. The lowest zero that is sharp, or has little loss, is the plasmon at 15.60 eV.", "For light polarised along b, the ε₂ of the transitions between bands is already over 1 at 0.3 eV, the lowest energy that is looked at, so no onset is given. A clear window, in which it stays under 1 just above the plasmon, is looked for only where the plasmon lies under 5 eV.", "At 633 nm, depending on the polarisation, it reflects 58% along a, 62% along b and 63% along c, a contrast of 6 points by the unrounded values.", "The absorption of a small sphere of it in water has no strong, clear peak between 0.5 and 5 eV, but rises to 48 μm² per μm³ by 5 eV. The sphere's plasmon needs ε₁ near −3.5 and a small ε₂.", "From 0.3 eV, the lowest energy that is looked at, to 1.16 eV, ε₁ is negative for one polarisation and positive for another, and that is the widest of several such stretches. But to count as hyperbolic it has to be larger in size than ε₂ in both, and no such range is 0.05 eV wide. Within that stretch it comes nearest at 0.74 eV, where ε is 5.6 + 56i along a, −24 + 56i along b and 20 + 49i along c.", "The remaining notes are on the crystal's structure and ground state.", "The crystal lies 66 meV per atom above another structure of this formula, one from our own calculations in space group Pmn2_1."]}, "run_times": {"this_property": ["r²SCAN single point with independent-particle optics (8 atoms, 560 k-points, 280-point k-mesh for the optics, 142 bands, k·p interpolation between the k-points): 2.3 min on 4 vCPUs (Intel Xeon)."]}}